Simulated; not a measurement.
{"formula": "Na2CuH3", "space_group": "Cmce", "property": "point defect", "of": {"defect": "Zn on Cu's site"}, "method": {"name": "HSE06 supercell at one k-point, with the atoms held where r²SCAN left them after a search in PBEsol, and corrected for its size", "program": "VASP 6.6.1, with our DFT code for the band gap and the permittivities, and pydefect 0.10.1 for the correction"}, "notes": ["Charges from +1 to −1 were calculated, in a supercell of 96 atoms whose images lie 10.1 Å apart. There, at one mean-value k-point, away from Γ, VASP relaxed twelve defect structures with PBEsol, and then, with r²SCAN, the best at each charge that the defect held. A relaxation stops, often at its first step in the second functional, once it is predicted to gain under 4 meV more in the first or 8 meV in the second, and that gain is counted. One that runs out of steps may have up to 50 meV left. The size correction (after Kumagai and Oba) uses a static permittivity of 9.9 to 12.4 by axis.", "Only the nearest neighbours are listed, so longer bonds may be left out.", "The remaining notes are on the crystal's structure and ground state.", "The gap in r²SCAN is typically 20 to 30% too narrow, by our tests."], "caution": "Some of these results are doubtful; see the notes after them.", "values": {"host_band_gap_eV": 3.65, "stable_charges": [1, -1], "transition_levels": [{"charges": "+1/-1", "above_valence_band_eV": 2.57, "below_conduction_band_eV": 1.08}]}, "structure": {"cell": {"a": 5.058, "b": 9.865, "c": 11.423}, "sites": [["Na", "8f", 0, 0.0472, 0.1527], ["Na", "8f", 0, 0.1508, 0.5708], ["Cu", "8f", 0, 0.2462, 0.3298], ["H", "8e", 0.25, 0.303, 0.25], ["H", "8f", 0, 0.0868, 0.366], ["H", "8f", 0, 0.1553, 0.9456]], "relaxed_in": "r²SCAN", "starting_structure": "a guess, made by putting other elements into another crystal's structure, and relaxing or resizing it with learned potentials"}, "ground_state": {"method": "r²SCAN", "program": "our DFT code", "energy_above_hull_meV_per_atom": 0, "magnetic_order": "none"}, "notes_on_the_results": {"notes": ["VASP then ran HSE06 on three of the defect's structures and on the perfect cell, with the atoms held. Those are the states that were stable in r²SCAN or might become so, and the hybrid hasn't tested any other charge. The valence-band top is the perfect cell's highest level, moved by r²SCAN's step from its k-point to the true top, and the gap of 3.6 eV is HSE06's by our DFT code.", "As the Fermi level rises through the gap, the defect's charge goes from +1 to −1. (+1/−1) lies 2.57 eV above the valence-band top and 1.08 eV below the conduction-band bottom. It takes more than one electron at once (negative U), and there the charge 0 lies 0.37 eV higher.", "Counting from the valence-band top, the study from r²SCAN's energies, in the same gap, has (+1/0) at 2.28 eV; (0/−1) unsettled at 2.75 eV. That study's energy at a charge of 0 isn't plain r²SCAN's, whose self-interaction tends to spread a carrier. The trapped electron's energy is taken from its orbital, as calculated in the same structure without that carrier. Not all of that study's levels are settled.", "At a charge of +1, it has 4 H at 1.63 to 1.68 Å, where Cu had 4 H at 1.63 to 1.66 Å. At a charge of −1, it has 3 H at 1.66 to 1.80 Å, where Cu had 4 H at 1.63 to 1.66 Å (of which 1 H is now 3.71 Å away), and lies 0.5 Å off the site, and 2 H atoms have moved 2.0 to 2.3 Å off their sites.", "With self-interaction taken out, the study in r²SCAN traps an electron 1.37 eV from the conduction-band bottom, at a charge of 0. Methods can differ by half an eV or more on such a carrier, even on one structure.", "HSE06 often makes so wide a gap too narrow, by a few tenths of an eV or, in the widest, by over 2 eV, so levels may lie further from one edge or both than is given, and one just inside the true gap may be missed.", "The remaining notes are on the crystal's structure and ground state.", "Learned potentials relaxed some other structures of this formula and put them higher, and DFT didn't calculate them, so one may still be lower."], "on_the_method": {"known_error": "Twenty donors' levels were 0.13 eV from measured ones on average, but the eight deeper than 0.1 eV were 0.3 off and the worst 1.2."}}, "run_times": {"this_property": ["Our DFT code, r²SCAN single point (24 atoms, 30 k-points): 9 s on 4 vCPUs (Intel Xeon).", "Our DFT code, HSE06 single point with band energies (24 atoms, 30 k-points, bands at 2 k-points): 54 s on 16 vCPUs (AMD EPYC).", "Our DFT code, r²SCAN single point with band energies (24 atoms, 108 k-points, bands at 4 k-points): 18 s on 4 vCPUs (Intel Xeon).", "Our DFT code, r²SCAN DFPT Γ-point phonons, permittivity and Born charges with their ground state (24 atoms, 81 k-points, further k-points of its own for the field's response): 84 s on 16 vCPUs (Intel Xeon).", "pydefect, finite-size charge corrections, 19 runs: 2 to 4 s each on 4 vCPUs (AMD EPYC), summing to 46 s.", "Its runs, timed or not, include those on the perfect crystal, and the semilocal search for the defect's structures."]}}